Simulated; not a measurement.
{"formula": "MgZn7Se8", "space_group": "F-43m", "property": "a dopant's or impurity's charge states, levels and formation energy", "of": {"defect": "Ta on Mg's site"}, "series": ["Guests on Mg's site in MgZn7Se8 (F-43m)", "Ta on Mg's site in different crystals"], "results": {"r²SCAN": {"method": {"name": "r²SCAN supercell at one k-point, searched from several starting structures in PBEsol, corrected for its size, and set against HSE06's band edges, with the energies of the states that are stable or nearly so from a larger supercell of 128 atoms", "program": "VASP 6.6.1 for the supercells and the alignment of the band edges, and our DFT code for the host's permittivities, gap in HSE06 and competing phases, with our own scripts for the search, the relaxations and the size correction", "known_error": "As it's run here, against 33 measured levels of 4d and 5d metals on a site (21 in Si or Ge), this method was 0.18 eV off on average, or 14% of the gap (35% at worst), and mostly too high, where guessing mid-gap is 26% off. Any that it didn't find in the gap (5) count as at its edge. That passed our mark. The tests of the method as it's run here weren't blind: the calculation, and our rules for which values count, were refined after results on those cases had been seen, though nothing was fitted to them. Formation energies were checked only for 8 interstitial 3d metals in Si, and were 0.43 eV (16%) from measured ones on average, and mostly too low.", "formation_energies": "They are VASP's, all lowered by 0.01 eV, which is our DFT code's difference from it on single points at a charge of +1, each with its own elements. That is because VASP's PAW files here are lighter."}, "values": {"host_band_gap_in_HSE06_eV": 2.5, "stable_charges": [3, 2, 1, 0], "further_charges_may_be_stable": true, "transition_levels": [{"charges": "+3/+2", "above_valence_band_eV": 0.61, "below_conduction_band_eV": 1.88}, {"charges": "+2/+1", "above_valence_band_eV": 1.0, "below_conduction_band_eV": 1.5}, {"charges": "+1/0", "above_valence_band_eV": null, "below_conduction_band_eV": null}], "formation_energy_with_fermi_level_at_valence_band_top_eV": {"+3": -1.03, "+2": -0.42, "+1": 0.58, "0": null}, "formation_energy_with_fermi_level_in_mid_gap_eV": 1.83, "growth_for_these_energies": {"favours_the_defect": "most", "chemical_potentials_from_elements_at_0_K_eV": {"Ta": -0.07, "Mg": -1.49}, "in_equilibrium_with": ["the phases into which the crystal would decompose, in its place", "solid Ta₃Se₂ (structure by analogy)", "solid MgTa₄Se₈ (structure by analogy)", "solid MgSe from the Materials Project"]}, "unpaired_electrons": {"+3": 0, "+2": 1, "+1": 2}, "capture_of_a_carrier": {"charge_before": 2, "captures": "electron", "zero_phonon_line_eV": 1.5, "relaxation_energy_eV": 0.26, "mean_phonon_energy_meV": 25, "huang_rhys_factor": 10.3, "classical_barrier_to_nonradiative_capture_eV": 1.47, "emission_peak_if_radiative_eV": 1.24, "emission_width_at_300_K_eV": 0.28}}, "bader_charges": {"method": "Bader's partition of r²SCAN's density in our DFT code, on VASP's structures and spins, in units of e. They are usually much smaller than formal charges.", "by_the_cell's_charge": {"+3": {"guest": 1.91, "atom_that_it_replaces": 1.64, "nearest_neighbours": [{"element": "Se", "count": 4, "mean_charge": -0.81, "in_the_perfect_crystal": -1.04}]}, "+2": {"guest": 1.73, "atom_that_it_replaces": 1.64, "nearest_neighbours": [{"element": "Se", "count": 4, "mean_charge": -0.86, "in_the_perfect_crystal": -1.04}]}, "+1": {"guest": 1.51, "atom_that_it_replaces": 1.64, "nearest_neighbours": [{"element": "Se", "count": 4, "mean_charge": -0.89, "in_the_perfect_crystal": -1.04}]}}}, "second_code": {"method": "Our DFT code repeated the stable states in r²SCAN as single points on VASP's structures and spins, with its own PAW files and its own energies of the elements. It then searched each for a lower electronic state, with the spin free and the atoms held. The structures, the band edges, any change in a larger supercell and any hydrogen-like estimate are taken from the first calculation, so those aren't checked.", "levels_above_valence_band": {"(+3/+2)": {"VASP_eV": 0.61, "dft_eV": 0.61, "difference_as_percent_of_the_gap": -0.3}, "(+2/+1)": {"VASP_eV": 1.0, "dft_eV": 1.0, "difference_as_percent_of_the_gap": 0.0}}, "formation_energy_from_the_elements_in_mid_gap": {"VASP_eV": 3.26, "dft_eV": 3.25, "difference_as_percent": -0.4}, "search_by_charge": {"+3": "It found no state more than 0.05 eV lower.", "+2": "It found no state more than 0.05 eV lower.", "+1": "It found no state more than 0.05 eV lower."}}, "g0w0": {"method": "Our DFT code ran G₀W₀ from r²SCAN, without spin–orbit coupling, on the host's own cell, with a k-mesh of 2×2×2, and on the defect's closed shells, with the supercell's 64 sites and one k-point. A closed shell's quasiparticle gives the level with the atoms held, and our own code corrects that for the cell's size, taking its charge as a point. VASP's energy of the relaxation that follows is added where an electron leaves, and subtracted where one arrives. A level that takes several electrons at once is the mean of its steps. These levels weren't converged in the cell's size or checked against measurements, and a d or f level can depend strongly on the functional from which G₀W₀ starts.", "host's_gap_eV": 2.88, "levels": {"(+3/+2)": {"r²SCAN's_level_as_percent_of_HSE06's_gap": 25, "G₀W₀'s_level_above_its_valence_band_eV": 0.88, "as_percent_of_its_gap": 31, "steps": [{"from_charge": 3, "to_charge": 2, "G₀W₀'s_level_with_the_atoms_held_eV": 1.23, "r²SCAN's_relaxation_energy_eV": 0.28, "change_in_a_larger_supercell_eV": -0.07}]}}}}, "HSE06": {"method": {"name": "HSE06 supercell at one k-point, with the atoms relaxed from where r²SCAN left them after a search in PBEsol, and also from where the other hybrid did, and corrected for its size, with r²SCAN's changes of energy in a larger supercell of 128 atoms", "program": "Our DFT code, after the semilocal runs in VASP 6.6.1, with our own scripts for the search, the relaxations and the size correction", "known_error": "As it's run here, against 33 measured levels of 4d and 5d metals on a site (21 in Si or Ge), this method was 0.12 eV off on average, or 10% of the gap (32% at worst), and mostly too high, where guessing mid-gap is 26% off. Any that it didn't find in the gap (6) count as at its edge. That passed our mark. The tests of the method as it's run here weren't blind: the calculation, and our rules for which values count, were refined after results on those cases had been seen, though nothing was fitted to them."}, "values": {"host_band_gap_eV": 2.5, "stable_charges": [3, 2, 1, 0], "further_charges_may_be_stable": true, "transition_levels": [{"charges": "+3/+2", "above_valence_band_eV": 0.47, "below_conduction_band_eV": 2.02}, {"charges": "+2/+1", "above_valence_band_eV": 0.98, "below_conduction_band_eV": 1.52}, {"charges": "+1/0", "above_valence_band_eV": null, "below_conduction_band_eV": null}], "capture_of_a_carrier": {"charge_before": 2, "captures": "electron", "zero_phonon_line_eV": 1.52, "relaxation_energy_eV": 0.29, "mean_phonon_energy_meV": 25, "huang_rhys_factor": 11.5, "classical_barrier_to_nonradiative_capture_eV": 1.31, "emission_peak_if_radiative_eV": 1.23, "emission_width_at_300_K_eV": 0.3}}}, "DD-RSH-CAM": {"method": {"name": "DD-RSH-CAM supercell at one k-point, with the atoms relaxed from where r²SCAN left them after a search in PBEsol, and corrected for its size, with r²SCAN's changes of energy in a larger supercell of 128 atoms", "program": "Our DFT code, after the semilocal runs in VASP 6.6.1, with our own scripts for the search, the relaxations and the size correction", "known_error": "As it's run here, against 31 measured levels of 4d and 5d metals on a site (21 in Si or Ge), this method was 0.17 eV off on average, or 13% of the gap (32% at worst), and mostly too high, where guessing mid-gap is 25% off. Any that it didn't find in the gap (6) count as at its edge. That passed our mark. It gave no value for 2 more. The tests of the method as it's run here weren't blind: the calculation, and our rules for which values count, were refined after results on those cases had been seen, though nothing was fitted to them."}, "values": {"host_band_gap_eV": 3.2, "stable_charges": [3, 2, 1, 0], "transition_levels": [{"charges": "+3/+2", "above_valence_band_eV": 0.67, "below_conduction_band_eV": 2.53}, {"charges": "+2/+1", "above_valence_band_eV": 1.2, "below_conduction_band_eV": 2.0}, {"charges": "+1/0", "above_valence_band_eV": 2.96, "below_conduction_band_eV": 0.24}]}}}, "formation_energy_from_the_elements_in_mid_gap": {"about": "The guest comes from its element at 0 K, and any atom that it replaces returns to its own, so no compound limits their chemical potentials. The Fermi level is in the middle of HSE06's gap, and each method has its own lowest charge there. The elements have r²SCAN's structures and magnetic orders in each method, but for weak moments and moves worth under 0.05 eV, and any change that r²SCAN found in a larger supercell is added in each. Unless it's noted otherwise, the r²SCAN and rev-vdW-DF2 values are VASP's, shifted by our DFT code's difference from it on single points in r²SCAN. The HSE06 value comes from the same code and supercells as its levels, with no dispersion forces. The rev-vdW-DF2 value comes from single points in VASP on r²SCAN's structures and spins, at each charge within 0.5 eV of the lowest in r²SCAN. HSE06's and rev-vdW-DF2's formation energies haven't been checked against measurements.", "r²SCAN": {"program": "VASP, shifted towards our DFT code", "charge": 1, "energy_eV": 3.25}, "HSE06": {"no_value": "It isn't settled in this method."}, "rev-vdW-DF2": {"program": "VASP, shifted towards our DFT code", "charge": 1, "energy_eV": 3.57}, "agreement": {"on_the_sign": "they agree", "spread_eV": 0.32, "spread_as_percent_of_the_mean_size": 9}}, "explaining_quantities": {"about": "These are for the first supercell, and the charges that came out stable, except those whose energy is only an estimate. Each functional relaxes from the last one's structure, and stops once it's predicted to gain under 8 meV more (16 in r²SCAN, after its first step), so distances may be a few hundredths of an Å off its own minimum, or still the last one's. One k-point can split bonds that should be equal, by as much as 6% for a soft centre in a narrow gap, and so a splitting of that size doesn't show a real distortion. A guest's move off its site may be false too. Orbitals are Kohn–Sham ones at the supercell's one k-point, which misses the band edges, and count from that functional's own valence-band top with no correction for the cell's charge, so they aren't transition levels. The nearest atoms needn't all be bonded.", "host_band_edges_on_r²SCAN's_structure_with_the_mean_potentials_aligned": {"r²SCAN": {"valence_band_top_eV": 0.0, "conduction_band_bottom_eV": 1.95}, "HSE06": {"valence_band_top_eV": -0.34, "conduction_band_bottom_eV": 2.16}}, "host_static_permittivity_in_r²SCAN_principal_values": [9.2, 9.2, 9.2], "r²SCAN": {"moments_and_shares": "within VASP's atomic spheres", "nearest_atoms_of_the_replaced_atom_Å": {"Se": [2.52, 2.52, 2.52, 2.52]}, "by_charge": {"+3": {"nearest_atoms_Å": {"Se": [2.41, 2.42, 2.42, 2.43]}, "guest_off_its_site_Å": 0.02, "largest_move_of_a_host_atom_Å": 0.18, "the_cell's_moment_μB": 0, "highest_filled_orbital": {"eV": -0.29, "percent_on_the_guest": 1}, "lowest_empty_orbital": {"eV": 1.26, "percent_on_the_guest": 68}}, "+2": {"nearest_atoms_Å": {"Se": [2.46, 2.47, 2.47, 2.47]}, "guest_off_its_site_Å": 0.02, "largest_move_of_a_host_atom_Å": 0.11, "the_cell's_moment_μB": 1, "moment_on_the_guest_μB": 0.68, "highest_filled_orbital": {"eV": 0.82, "percent_on_the_guest": 67}, "lowest_empty_orbital": {"eV": 1.27, "percent_on_the_guest": 70}}, "+1": {"nearest_atoms_Å": {"Se": [2.52, 2.52, 2.52, 2.52]}, "guest_off_its_site_Å": 0.01, "largest_move_of_a_host_atom_Å": 0.06, "the_cell's_moment_μB": 2, "moment_on_the_guest_μB": 1.28, "highest_filled_orbital": {"eV": 1.09, "percent_on_the_guest": 71}, "lowest_empty_orbital": {"eV": 2.54, "percent_on_the_guest": 48}}}}, "HSE06": {"moments_and_shares": "Hirshfeld's and Voronoi's, in our DFT code", "nearest_atoms_of_the_replaced_atom_Å": {"Se": [2.52, 2.52, 2.52, 2.52]}, "by_charge": {"+3": {"nearest_atoms_Å": {"Se": [2.41, 2.42, 2.42, 2.42]}, "guest_off_its_site_Å": 0.02, "largest_move_of_a_host_atom_Å": 0.18, "the_cell's_moment_μB": 0, "highest_filled_orbital": {"eV": -0.33, "percent_on_the_guest": 1}, "lowest_empty_orbital": {"eV": 1.79, "percent_on_the_guest": 53}}, "+2": {"nearest_atoms_Å": {"Se": [2.46, 2.46, 2.47, 2.47]}, "guest_off_its_site_Å": 0.02, "largest_move_of_a_host_atom_Å": 0.11, "the_cell's_moment_μB": 1, "moment_on_the_guest_μB": 0.76, "highest_filled_orbital": {"eV": 0.74, "percent_on_the_guest": 52}, "lowest_empty_orbital": {"eV": 1.92, "percent_on_the_guest": 56}}, "+1": {"nearest_atoms_Å": {"Se": [2.51, 2.51, 2.51, 2.51]}, "guest_off_its_site_Å": 0.01, "largest_move_of_a_host_atom_Å": 0.05, "the_cell's_moment_μB": 2, "moment_on_the_guest_μB": 1.5, "highest_filled_orbital": {"eV": 1.07, "percent_on_the_guest": 58}, "lowest_empty_orbital": {"eV": 3.11, "percent_on_the_guest": 33}}}}, "DD-RSH-CAM": {"moments_and_shares": "Hirshfeld's and Voronoi's, in our DFT code", "nearest_atoms_of_the_replaced_atom_Å": {"Se": [2.51, 2.51, 2.51, 2.51]}, "by_charge": {"+3": {"nearest_atoms_Å": {"Se": [2.39, 2.4, 2.41, 2.41]}, "guest_off_its_site_Å": 0.02, "largest_move_of_a_host_atom_Å": 0.17, "the_cell's_moment_μB": 0, "highest_filled_orbital": {"eV": -0.33, "percent_on_the_guest": 1}, "lowest_empty_orbital": {"eV": 2.28, "percent_on_the_guest": 53}}, "+2": {"nearest_atoms_Å": {"Se": [2.47, 2.47, 2.47, 2.48]}, "guest_off_its_site_Å": 0.02, "largest_move_of_a_host_atom_Å": 0.11, "the_cell's_moment_μB": 1, "moment_on_the_guest_μB": 0.79, "highest_filled_orbital": {"eV": 0.62, "percent_on_the_guest": 51}, "lowest_empty_orbital": {"eV": 2.4, "percent_on_the_guest": 57}}, "+1": {"nearest_atoms_Å": {"Se": [2.52, 2.52, 2.52, 2.52]}, "guest_off_its_site_Å": 0.01, "largest_move_of_a_host_atom_Å": 0.06, "the_cell's_moment_μB": 2, "moment_on_the_guest_μB": 1.54, "highest_filled_orbital": {"eV": 0.96, "percent_on_the_guest": 57}, "lowest_empty_orbital": {"eV": 3.67, "percent_on_the_guest": 41}}, "0": {"nearest_atoms_Å": {"Se": [2.49, 2.58, 2.58, 2.58]}, "guest_off_its_site_Å": 0.38, "largest_move_of_a_host_atom_Å": 0.36, "the_cell's_moment_μB": 3, "moment_on_the_guest_μB": 2.12, "highest_filled_orbital": {"eV": 2.27, "percent_on_the_guest": 49}, "lowest_empty_orbital": {"eV": 3.98, "percent_on_the_guest": 5}}}}}, "structure": {"host": {"relaxed_in": "r²SCAN", "relaxed_by": "our DFT code", "cell": {"a": 11.404}, "sites": [["Mg", "4a", 0, 0, 0], ["Zn", "4b", 0.5, 0.5, 0.5], ["Zn", "24g", 0.0001, 0.25, 0.25], ["Se", "16e", 0.128, 0.128, 0.128], ["Se", "16e", 0.6251, 0.6251, 0.6251]], "starting_structure": "an ordered model of a disordered alloy, made by putting other elements into a structure from the Materials Project or the Crystallography Open Database and relaxing it with the learned potential PET-OMat"}, "defect_in_r²SCAN": {"supercell_vectors_Å": [[0.0, 11.404, 0.0], [-11.404, 0.0, 0.0], [0.0, 0.0, 11.404]], "the_16_nearest_atoms_from_the_guest_by_charge_Å": {"+3": [["Se", -1.39, -1.39, 1.39], ["Se", 1.39, 1.39, 1.42], ["Se", -1.42, 1.39, -1.39], ["Se", 1.39, -1.42, -1.39], ["Zn", 2.91, 0.09, -2.91], ["Zn", 0.09, 2.91, -2.92], ["Zn", 2.92, 2.91, -0.09], ["Zn", 2.92, -0.13, 2.95], ["Zn", -0.13, 2.92, 2.96], ["Zn", -0.13, -2.96, -2.92], ["Zn", -2.95, -0.13, -2.92], ["Zn", 2.92, -2.96, 0.13], ["Zn", -2.96, 2.92, 0.13], ["Zn", -2.96, -2.96, -0.1], ["Zn", 0.1, -2.96, 2.96], ["Zn", -2.96, 0.1, 2.96]], "+2": [["Se", -1.45, -1.41, 1.4], ["Se", 1.44, -1.43, -1.4], ["Se", 1.44, 1.41, 1.43], ["Se", -1.48, 1.4, -1.4], ["Zn", 0.05, 2.88, -2.88], ["Zn", 2.89, 2.88, -0.05], ["Zn", 2.89, 0.05, -2.88], ["Zn", 2.88, -0.09, 2.91], ["Zn", -0.09, 2.88, 2.91], ["Zn", -0.09, -2.92, -2.88], ["Zn", 2.88, -2.92, 0.08], ["Zn", -2.92, -0.09, -2.88], ["Zn", -2.92, 2.88, 0.09], ["Zn", 0.06, -2.91, 2.91], ["Zn", -2.91, 0.06, 2.91], ["Zn", -2.91, -2.91, -0.06]], "+1": [["Se", 1.45, 1.45, 1.46], ["Se", 1.45, -1.46, -1.45], ["Se", -1.46, 1.45, -1.45], ["Se", -1.45, -1.45, 1.45], ["Zn", 0.02, 2.87, -2.87], ["Zn", 2.87, 2.87, -0.03], ["Zn", 2.87, 0.02, -2.87], ["Zn", 2.87, -0.05, 2.89], ["Zn", -0.05, 2.87, 2.89], ["Zn", -2.89, -0.05, -2.87], ["Zn", -0.04, -2.89, -2.87], ["Zn", -2.89, 2.87, 0.04], ["Zn", 2.87, -2.89, 0.04], ["Zn", 0.03, -2.89, 2.88], ["Zn", -2.88, -2.89, -0.03], ["Zn", -2.89, 0.03, 2.89]]}}}, "notes": {"on all the methods": ["Charges from +3 to −3 were calculated, in a supercell of 64 atoms whose images lie 11.4 Å apart. There, at one mean-value k-point, away from Γ, VASP relaxed 56 defect structures with PBEsol, and then, with r²SCAN, the best at each charge that the defect held. A relaxation stops, often at its first step in the second functional, once it is predicted to gain under 4 meV more in the first or 8 meV in the second (16 after its first step), and that gain is counted. One that runs out of steps may have up to 50 meV left. The size correction (after Kumagai and Oba) uses a static permittivity of 9.2. Of the structures in PBEsol, 24 began from random distortions, at charges of +3, +2, +1 and 0. Where PBEsol left other forms near the best there, the lowest few were relaxed in r²SCAN too. Last, one in PBEsol began from the best structure of a nearby charge. That stage found no clearly lower state that is counted.", "Only the nearest neighbours are listed, so longer bonds may be left out.", "Every value leaves out spin–orbit coupling, which in r²SCAN narrows the host's gap by 0.12 eV (6%). It is strong in the 5d shell of Ta, so any level or spin that involves that shell is less sure.", "The host was relaxed with its symmetry kept. On a coarser k-mesh that both codes took, VASP's gap with the supercell's PAW files differs from our DFT code's in HSE06 by −0.019 eV (−0.7%), and in DD-RSH-CAM by −0.023 eV (−0.7%).", "DD-RSH-CAM's share of exact exchange comes from the electronic permittivity in r²SCAN, and wasn't made self-consistent. Fitted to the screening in the random-phase approximation on r²SCAN's bands, its inverse range is 1.22 Å⁻¹.", "The search can still miss a lower structure. In 91 settled defects of a random sample, twelve further random starting structures at each charge that they held lowered the least energy at some Fermi level by over 0.1 eV in 11, in r²SCAN's first supercell. The median of those falls was 0.4 eV (17% of the gap), and the largest 1.9 eV. Counting unstable charges too, 27 of 424 states fell by over 0.1 eV. This record's values include no such further random structures.", "To scale any error here, 0.1 eV is 4% of this crystal's gap in HSE06. The tests and other runs of ours that the methods' notes cite mostly used earlier builds of the programs."], "on r²SCAN": ["Aligned by the mean electrostatic potential, HSE06's valence-band top lies 0.34 eV below r²SCAN's, and its conduction-band bottom 0.20 eV above r²SCAN's, whose gap is 1.95 eV with the supercell's settings. Unless it is said below, a deep level stays put while those edges move, so its depth changes by that edge's shift.", "With r²SCAN, VASP also relaxed the states that are stable or nearly so in a larger supercell, of 128 atoms whose images lie 16.1 Å apart, and corrected them likewise. That changed their energies by +0.15 eV at +3, +0.08 eV at +2, +0.02 eV at +1 and +0.08 eV at 0. The results include those changes, while the structures and the relaxation that follows a capture are the first cell's. Any other charge takes the change of the nearest one that was repeated. Counting from the valence-band top, the first cell alone gave (+3/+2) at 0.68 eV; (+2/+1) at 1.06 eV; (+1/0) not settled.", "The level (+1/0) isn't given: a further electron may well be held like the one before it, but this method can't show how deeply. It isn't known whether the defect can turn negative.", "At a charge of +3, it has 4 Se at 2.42 Å, where Mg had 4 Se at 2.53 Å. At a charge of +2, with one unpaired electron and 85% of the atoms' spin on one Ta, it has 4 Se at 2.47 Å, where Mg had 4 Se at 2.53 Å. At a charge of +1, with two unpaired electrons and 86% of the atoms' spin on one Ta, it has 4 Se at 2.52 Å, where Mg had 4 Se at 2.53 Å.", "These energies put the crystal 8 meV per atom above its competing phases of other formulas, which is within the functional's error, so it is taken as level with them, which narrows the chemical potentials' range or fixes them.", "At a charge of +2 the defect can capture an electron from the conduction-band bottom, which frees 1.50 eV. The atoms then move, by 1.8 amu^½ Å in mass-weighted distance, and give 0.26 eV to phonons, so the emission peaks at 1.24 eV. Of that relaxation, 0.08 eV is the correction for the cell's size, mostly for the ions' polarisation beyond it. The motion and its forces are only those within the cell. By the forces that set off that motion, the phonons' mean energy is 25 meV, and so the Huang–Rhys factor is 10. That makes the band 0.19 eV wide at half its height in the cold, and 0.28 eV at 300 K. The two states' parabolas cross 1.5 eV up, which is the classical barrier to capture without light. Any error in HSE06's gap passes into these energies. Stiff modes rule the phonons' mean energy, so the Huang–Rhys factor is a lower bound. This isn't the light of a transition within Ta's own d or f shells, which wasn't calculated. In our tests of an earlier version of this method in GaN, emission peaks were 0.15 to 0.9 eV too low, or 4 to 26% of its gap.", "Where Ta has a partly filled d or f shell, its levels are less sure, since r²SCAN misplaces such a shell. At a charge of −1 a state with two unpaired electrons lay lowest in PBEsol, but had some of its charge in a band. So the one that was kept, with no unpaired electrons, may be an excited state, and that charge more stable than it seems.", "These further numbers aren't settled. By r²SCAN's own states, at +3, +2, +1, 0, −1, −2 and −3, (+1/0) lies 0.15 eV inside the conduction band.", "These numbers aren't settled, and are only for information. With the Fermi level at the valence-band top, the formation energy came out at 3.06 eV or less at a charge of 0. A bound isn't a run's energy, but that of the next charge with a weakly bound carrier added.", "With the Fermi level at the valence-band top, the formation energy is 9.18 eV at a charge of −2 and 12.22 eV at −3. By these runs those charges are never stable, and in a larger cell the defect may not keep them.", "No formation energy is given at a charge of −1, where the spin that lay lowest in PBEsol had some of its charge in a band, so that the one that was kept may be an excited state.", "With the Fermi level less than 0.34 eV above the valence-band top its energy is below zero, so it would form until it had pushed the Fermi level back.", "The size correction reaches 1.5 eV in the first supercell, so the energy at a charge of +3 is less sure. HSE06 often makes so wide a gap too narrow, by a few tenths of an eV or, in the widest, by over 2 eV, so levels may lie further from one edge or both than is given, and one just inside the true gap may be missed. The edges' error also passes into the formation energies of charged states, and of those with a shallow or localised carrier.", "The chemical potentials rest on energies at 0 K in r²SCAN, by our DFT code, of the elements, the host and any competing phases, each relaxed within its symmetry and searched for lower magnetic states in small cells. Those phases were picked from lists of known and predicted crystals by earlier calculations and learned potentials' estimates, so one may have been missed. Unmeasured cells that seem to be only the host with a little of the guest weren't counted.", "The potentials depend on a compound of which our lists have no measured structure. If it isn't really so stable, the defect would usually cost less."], "on HSE06": ["Our DFT code then relaxed the perfect cell and nine of the defect's structures in HSE06, on the same lattice. The perfect cell's atoms hardly moved. The valence-band top and the gap of 2.50 eV are HSE06's by our DFT code for the crystal's own cell, whose atoms were relaxed likewise, but on a k-mesh and with its symmetry kept. That hardly changed the gap.", "At each structure's end our DFT code searched for a lower electronic state, with the net spin free. The atoms were held in that search, so it can miss a state that is lower only once they have moved. For the states that count it found none more than 0.03 eV lower.", "At a charge of −1 the defect was also relaxed from the structure and spin that it has in DD-RSH-CAM, which gave the state that counts, whose gain on relaxing is from there.", "With r²SCAN, VASP also relaxed the states that are stable or nearly so in a larger supercell, of 128 atoms whose images lie 16.1 Å apart, and corrected them likewise. That changed their energies by +0.15 eV at +3, +0.08 eV at +2, +0.02 eV at +1 and +0.08 eV at 0. HSE06 wasn't run in that cell, and its energies at those charges are given the same changes. Any other charge takes the change of the nearest one that was repeated.", "As the Fermi level rises through the gap, the defect's charge goes from +3 to +2, then +1, then 0. (+3/+2) lies 0.47 eV above the valence-band top and 2.02 eV below the conduction-band bottom. (+2/+1) lies 0.98 eV above the valence-band top and 1.52 eV below the conduction-band bottom. (+1/0) isn't settled: at a charge of 0, a further electron may well be held like the one before it, but this method can't show by how much. It isn't known whether the defect can turn negative.", "Counting from the valence-band top, the study from r²SCAN's energies, in the same gap, has (+3/+2) at 0.61 eV; (+2/+1) at 1.00 eV; (+1/0) not settled.", "At a charge of +3, it has 4 Se at 2.42 Å, where Mg had 4 Se at 2.53 Å. At a charge of +2, with one unpaired electron and 77% of the atoms' spin on one Ta, it has 4 Se at 2.46 Å, where Mg had 4 Se at 2.53 Å. At a charge of +1, with two unpaired electrons and 75% of the atoms' spin on one Ta, it has 4 Se at 2.51 Å, where Mg had 4 Se at 2.53 Å.", "The defect's own relaxation in HSE06 gained 0.01 eV at +3, 0.01 eV at +2, 0.00 eV at +1, 0.01 eV at 0, 0.02 eV at −1, 0.01 eV at −2 and 0.02 eV at −3.", "At a charge of +2 the defect can capture an electron from the conduction-band bottom, which frees 1.52 eV. The atoms then move, by 1.9 amu^½ Å in mass-weighted distance, and give 0.29 eV to phonons, so the emission peaks at 1.23 eV. Of that relaxation, 0.08 eV is the correction for the cell's size, mostly for the ions' polarisation beyond it. The motion and its forces are only those within the cell. By the forces that set off that motion, the phonons' mean energy is 25 meV, and so the Huang–Rhys factor is 11. That makes the band 0.20 eV wide at half its height in the cold, and 0.30 eV at 300 K. The two states' parabolas cross 1.3 eV up, which is the classical barrier to capture without light. Any error in HSE06's gap passes into these energies. Stiff modes rule the phonons' mean energy, so the Huang–Rhys factor is a lower bound. This isn't the light of a transition within Ta's own d or f shells, which wasn't calculated. This hybrid's light, as it's calculated here, wasn't checked against measurement.", "Where Ta has a partly filled d or f shell, its levels are less sure, since its starting structures and spins come from semilocal functionals, and a hybrid too can misplace such a shell.", "These further numbers aren't settled. By HSE06's own states, at +3, +2, +1, 0, −1, −2 and −3, (+1/0) lies 0.12 eV inside the conduction band.", "HSE06 often makes so wide a gap too narrow, by a few tenths of an eV or, in the widest, by over 2 eV, so levels may lie further from one edge or both than is given, and one just inside the true gap may be missed."], "on DD-RSH-CAM": ["Our DFT code then relaxed the perfect cell and nine of the defect's structures in DD-RSH-CAM, on the same lattice. The perfect cell's atoms moved by up to 0.01 Å, which gained 0.02 eV, and the defect's structures were given the same moves beforehand. The valence-band top and the gap of 3.20 eV are DD-RSH-CAM's by our DFT code for the crystal's own cell, whose atoms were relaxed likewise, but on a k-mesh and with its symmetry kept. That hardly changed the gap. DD-RSH-CAM's share of exact exchange falls from 100% at short range to 16% at long range, which is the inverse of the crystal's electronic permittivity, and is half way between at 0.4 Å.", "At each structure's end our DFT code searched for a lower electronic state, with the net spin free. The atoms were held in that search, so it can miss a state that is lower only once they have moved. At a charge of −1 the state that counts is that search's, with four unpaired electrons, and lies 0.83 eV below the state with no net spin from which the search began, which is part of its gain on relaxing.", "With r²SCAN, VASP also relaxed the states that are stable or nearly so in a larger supercell, of 128 atoms whose images lie 16.1 Å apart, and corrected them likewise. That changed their energies by +0.15 eV at +3, +0.08 eV at +2, +0.02 eV at +1 and +0.08 eV at 0. DD-RSH-CAM wasn't run in that cell, and its energies at those charges are given the same changes. Any other charge takes the change of the nearest one that was repeated.", "As the Fermi level rises through the gap, the defect's charge goes from +3 to +2, then +1, then 0. (+3/+2) lies 0.67 eV above the valence-band top and 2.53 eV below the conduction-band bottom. (+2/+1) lies 1.20 eV above the valence-band top and 2.00 eV below the conduction-band bottom. (+1/0) lies 2.96 eV above the valence-band top and 0.24 eV below the conduction-band bottom. No negative state was found to be stable in the gap (though the crossing (0/−1) lies only 0.44 eV inside the conduction band).", "Counting from the valence-band top, the study from r²SCAN's energies, in HSE06's gap of 2.5 eV, has (+3/+2) at 0.61 eV; (+2/+1) at 1.00 eV; (+1/0) not settled. That puts (+3/+2) 1.88 eV and (+2/+1) 1.50 eV below HSE06's conduction-band bottom.", "At a charge of +3, it has 4 Se at 2.40 Å, where Mg had 4 Se at 2.52 Å. At a charge of +2, with one unpaired electron and 79% of the atoms' spin on one Ta, it has 4 Se at 2.47 Å, where Mg had 4 Se at 2.52 Å. At a charge of +1, with two unpaired electrons and 77% of the atoms' spin on one Ta, it has 4 Se at 2.52 Å, where Mg had 4 Se at 2.52 Å. At a charge of 0, with three unpaired electrons and 71% of the atoms' spin on one Ta, it has 4 Se at 2.49 to 2.58 Å, where Mg had 4 Se at 2.52 Å, and lies 0.4 Å off the site.", "The defect's own relaxation in DD-RSH-CAM gained 0.01 eV at +3, 0.01 eV at +2, 0.01 eV at +1, 0.02 eV at 0, 0.85 eV at −1, 0.04 eV at −2 and 0.08 eV at −3.", "At a charge of +2 the defect can capture an electron from the conduction-band bottom, which frees 2.00 eV. Of that relaxation, 0.08 eV is the correction for the cell's size, mostly for the ions' polarisation beyond it. The motion and its forces are only those within the cell. By the forces that set off that motion, the phonons' mean energy is 25 meV, and so the Huang–Rhys factor is 11. That makes the band 0.20 eV wide at half its height in the cold, and 0.29 eV at 300 K. The two states' parabolas cross 2.7 eV up, which is the classical barrier to capture without light. Any error in DD-RSH-CAM's gap passes into these energies. Stiff modes rule the phonons' mean energy, so the Huang–Rhys factor is a lower bound. This isn't the light of a transition within Ta's own d or f shells, which wasn't calculated. This hybrid's light, as it's calculated here, wasn't checked against measurement.", "Where Ta has a partly filled d or f shell, its levels are less sure, since its starting structures and spins come from semilocal functionals, and a hybrid too can misplace such a shell."]}, "run_times": ["HSE06 single point, with a search for lower states, in our DFT code, 2 runs (64 atoms): 235 to 502 s each on 8 vCPUs (AMD EPYC, Intel Xeon).", "HSE06 relaxation, with a search for lower states, in our DFT code, 10 runs (64 atoms): 91 to 7,240 s each on 8 vCPUs (AMD EPYC, Intel Xeon).", "HSE06 band edges of the host in our DFT code (16 atoms): 20 s on 16 vCPUs (AMD EPYC).", "HSE06 relaxation of the host's own cell in our DFT code (16 atoms): 105 s on 8 vCPUs (Intel Xeon).", "HSE06 band edges of the host in our DFT code (16 atoms): 64 s on 8 vCPUs (AMD EPYC).", "DD-RSH-CAM single point, with a search for lower states, in our DFT code, 2 runs (64 atoms): 280 to 1,103 s each on 8 vCPUs (AMD EPYC, Intel Xeon).", "DD-RSH-CAM relaxation, with a search for lower states, in our DFT code, 11 runs (64 atoms): 210 to 6,339 s each on 8 vCPUs (AMD EPYC, Intel Xeon).", "DD-RSH-CAM band edges of the host in our DFT code (16 atoms): 48 s on 16 vCPUs (AMD EPYC).", "DD-RSH-CAM relaxation of the host's own cell in our DFT code (16 atoms): 224 s on 8 vCPUs (Intel Xeon).", "DD-RSH-CAM band edges of the host in our DFT code (16 atoms): 260 s on 8 vCPUs (Intel Xeon).", "HSE06 single point of a reference in our DFT code, 2 runs (1 to 2 atoms): 13 to 17 s each on 8 vCPUs (AMD EPYC).", "r²SCAN single point, with a search for lower states, in our DFT code, 4 runs (64 atoms): 57 to 219 s each on 8 vCPUs (AMD EPYC, Intel Xeon).", "r²SCAN single point of a reference in our DFT code, 2 runs (1 to 2 atoms): 3 to 16 s each on 8 vCPUs (AMD EPYC, Intel Xeon).", "G₀W₀ of the host in our DFT code (16 atoms): 23 s on 16 vCPUs (AMD EPYC).", "G₀W₀ of a doped supercell in our DFT code (64 atoms): 143 s on 16 vCPUs (AMD EPYC)."]}